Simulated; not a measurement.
{"formula": "Cu8GeS6", "space_group": "Pmn2_1", "property": "orbital make-up of the electronic states", "method": {"name": "r²SCAN, with Löwdin's projections of the states", "program": "our DFT code", "known_error": "In our tests on 61 crystals, our DFT code and VASP agreed within 0.05 eV on a centre and 1 point on a share nine times in ten, but another choice of orbitals often changes a share by 10 to 60% of itself, and typically moves a centre by 0.1 eV, or by 0.3 for an early metal's d and 0.7 for a metal's p."}, "notes": ["Our DFT code projects the states on free atoms' orbitals, made orthogonal by Löwdin's method, and our own script averages over energy, so counts and shares are approximate.", "A shell's centre is the mean energy of the middle 80% of its filled states, over all its element's atoms, and its marks are the means around their 10% and 90% points. Its count includes its share of the bonds, so a formally empty shell has one too.", "Energies are from the valence-band top, and states are counted down to −12 eV, or −17 for Ge 4s, Ge 4p and S 3p. A shell may have gaps between its marks, so its centre is a mean and needn't be a level. Weight in a distant band can pull a mark far out, and the centre too.", "The shares of the highest filled and the lowest empty state are means over any states that are degenerate with them. Those within 0.3 eV can differ, since a flatter band nearby can outweigh that state.", "The rest of the states lies in shells that aren't named, such as most elements' outer s, or in no orbital, as between the atoms. Most metals' empty p shells aren't projected on, so their neighbours' counts and shares take in part of that weight.", "The remaining notes are on the crystal's structure and ground state.", "r²SCAN puts Cu's and Ag's filled d levels too high, so such a compound's gap is typically 0.6 to 1.1 eV too narrow, and can close."], "values": {"filled_shells": {"Cu 3d": {"electrons_per_atom": 9.8, "centre_eV": -2.27, "lower_mark_eV": -3.9, "upper_mark_eV": -1.2}, "Ge 4s": {"electrons_per_atom": 1.2, "centre_eV": -11.4, "lower_mark_eV": -15.9, "upper_mark_eV": -5.6}, "Ge 4p": {"electrons_per_atom": 2.2, "centre_eV": null, "lower_mark_eV": null, "upper_mark_eV": -2.7}, "S 3p": {"electrons_per_atom": 4.8, "centre_eV": -4.57, "lower_mark_eV": -6.9, "upper_mark_eV": -1.0}}, "shares_within_0.3_eV_of_the_valence_band_top_percent": {"Cu 3d": 56, "S 3p": 38, "the rest": 6}, "shares_within_0.3_eV_of_the_conduction_band_bottom_percent": {"S 3p": 38, "Ge 4s": 27, "Cu 3d": 12, "Ge 4p": 2, "the rest": 22}, "shares_of_the_highest_filled_state_percent": {"Cu 3d": 52, "S 3p": 45, "the rest": 3}, "shares_of_the_lowest_empty_state_percent": {"S 3p": 30, "Ge 4s": 29, "Cu 3d": 8, "the rest": 32}}, "structure": {"cell": {"a": 7.007, "b": 6.947, "c": 9.765}, "sites": [["Cu", "2a", 0, 0.1096, 0], ["Cu", "2a", 0, 0.1993, 0.4339], ["Cu", "4b", 0.208, 0.6239, 0.8316], ["Cu", "4b", 0.2348, 0.665, 0.1076], ["Cu", "4b", 0.205, 0.0188, 0.2298], ["Ge", "2a", 0, 0.7482, 0.4828], ["S", "2a", 0, 0.2784, 0.2153], ["S", "2a", 0, 0.512, 0.6352], ["S", "2a", 0, 0.7776, 0.9808], ["S", "2a", 0, 1.0043, 0.6155], ["S", "4b", 0.2396, 0.258, 0.8597]], "relaxed_in": "r²SCAN", "starting_structure": "a measured one from the Crystallography Open Database"}, "ground_state": {"method": "r²SCAN", "program": "our DFT code", "energy_above_hull_meV_per_atom": 71, "magnetic_order": "none"}, "notes_on_the_results": {"notes": ["Part of Ge 4p lies far down, among the s bands, which pull its lower mark down to −14.4 eV, and can pull its centre too, which comes out at −7.86 eV, so neither is given as a value."]}, "run_times": {"this_property": ["Our DFT code, r²SCAN single point with density of states (30 atoms, 60 k-points, 384-point k-mesh for the density of states): 2.7 min on 16 vCPUs (AMD EPYC)."]}}